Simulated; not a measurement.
{"material": "amorphous Ta₅₈Ti₂₄Si₁₈ oxide", "family": "optical oxide films and glasses", "design": {"base": "Ta", "second": "Si", "second_percent": 18, "third": "Ti", "third_percent": 24, "fourth": null, "fourth_percent": 0}, "nominal_atomic_percent": {"O": 69.6, "Si": 5.47, "Ta": 17.63, "Ti": 7.29}, "method": "One cell of this glass, which learned potentials quenched from the melt and DFT then relaxed. One cell's values scatter about the glass's. Springs kept the hot anions from pairing. So fast a quench leaves more disorder than a real glass has, and the composition may really crystallise or unmix. VASP then calculated the cells in r²SCAN+rVV10 at one k-point, without spin. A cell counts as relaxed if no force is over 0.15 eV/Å. A learned potential proposes how the ions follow a strain or a field, and directions in which it slides are pinned. That can leave one cell's modulus a fifth too high. The moduli are Voigt's averages, an upper bound. Neighbours are counted within 1.32 times the cation's usual distance to its three nearest anions, and their means are over the cations. The mean bond length averages each kind of bond's median. The formation energy is from the elements' crystals and molecules, whose runs had their own cutoff and k-meshes, with no correction. The electrons' responses are plain r²SCAN's. The spectrum is of independent electrons on a finer mesh, with the empty bands raised by HSE06's shift. Tauc's line is fitted where α is 30,000 to 200,000 per cm, and no gap is given where it ends well below the cells' lowest transitions. The index is at 633 nm, from ε∞ in a finite field, with that spectrum's dispersion.", "check_against_measurements": {"summary": "Against measurements on dense films and bulk glasses of oxides and oxynitrides, this method's mean error, and its root-mean-square error in a change, were: density 1% low and 5% (45 cases); Young's modulus 18% low and 21% (29 cases); index 1% high and 3% (34 cases); dielectric constant κ 3% low and 37% (76 cases); Tauc gap 13% low and 23% (31 cases, and 1 with no value). Over amorphous materials of all sorts, they were 1% high and 2% for 50 bond lengths, and 1% high and 13% for 53 coordination numbers. No formation energy or thermal conductivity was compared.", "properties": {"density": {"bar": "met", "least_change_taken_as_resolved": "12%"}, "Young's modulus": {"bar": "missed, with an error in a change of 21% (23% among films), against a bar of 11% and 64% for predicting no change", "least_change_taken_as_resolved": "26%"}, "refractive index": {"bar": "missed, with an error in a change of 4.1% among films, against a bar of 3.5% and 19% for predicting no change", "least_change_taken_as_resolved": "7%"}, "dielectric constant κ": {"bar": "missed, with an error in a change of 37% (45% among films), against a bar of 15% and 90% for predicting no change", "least_change_taken_as_resolved": "57%"}, "Tauc gap": {"bar": "missed, with an error in a change of 23%, against a bar of 9% and 39% for predicting no change", "least_change_taken_as_resolved": "26%"}, "mean bond length": {"bar": "missed, with an error in a change of 2.7% among films, against a bar of 2% and 22% for predicting no change", "least_change_taken_as_resolved": "4%"}, "mean coordination number": {"bar": "missed, with an error in a change of 13% (15% among films), against a bar of 10% and 69% for predicting no change", "least_change_taken_as_resolved": "17%"}}}, "atoms_in_the_cell": {"O": 71, "Si": 6, "Ta": 18, "Ti": 7}, "density_g_per_cm3": 6.149, "youngs_modulus_gpa": 91.32, "mean_coordination": 5.29, "mean_bond_length_angstrom": 1.901, "formation_energy_ev_per_atom": -3.054, "static_dielectric_constant": 16.877, "refractive_index": 2.083, "tauc_gap_ev": 4.351, "bulk_modulus_gpa": 71.733, "shear_modulus_gpa": 35.455, "electronic_dielectric_constant": 4.162, "hse06_gap_between_levels_at_gamma_ev": 4.253, "failures": [], "structure_from_the_learned_potential": {"cubic_cell_side_angstrom": 11.016, "positions_angstrom": {"O": [[0.995, 10.64, 8.468], [3.579, 2.151, 0.722], [7.514, 6.46, 10.788], [9.907, 9.917, 7.067], [7.645, 9.591, 0.417], [8.062, 8.575, 9.167], [2.377, 3.138, 9.404], [0.949, 1.905, 2.047], [10.844, 7.48, 6.286], [1.626, 10.134, 1.492], [8.766, 0.125, 9.414], [4.426, 9.091, 2.063], [8.746, 10.3, 4.526], [4.339, 3.503, 4.373], [6.494, 2.62, 2.561], [3.161, 5.996, 9.134], [1.558, 0.827, 10.489], [3.454, 4.383, 6.641], [3.043, 9.563, 9.924], [10.026, 9.642, 2.141], [10.695, 7.89, 8.957], [2.505, 6.835, 5.348], [3.37, 0.489, 3.165], [9.65, 7.643, 0.462], [8.227, 7.195, 5.409], [10.214, 2.483, 10.13], [3.394, 9.413, 4.594], [2.507, 6.938, 2.179], [3.44, 0.797, 8.581], [5.151, 1.936, 7.23], [5.411, 0.532, 5.008], [4.598, 6.992, 6.784], [9.647, 1.701, 5.261], [1.605, 9.668, 6.093], [10.107, 1.421, 7.614], [2.903, 1.354, 5.946], [8.002, 3.341, 8.885], [7.212, 9.95, 6.431], [0.149, 5.613, 2.012], [5.154, 4.775, 0.217], [8.977, 3.99, 6.522], [4.281, 7.211, 0.124], [8.247, 3.661, 0.434], [2.315, 4.715, 0.769], [7.829, 8.577, 2.86], [6.312, 10.595, 9.061], [4.583, 3.71, 8.923], [5.728, 8.74, 4.494], [8.573, 5.874, 2.349], [0.192, 4.892, 6.802], [8.734, 6.342, 7.827], [5.746, 6.421, 9.269], [7.957, 0.963, 0.807], [4.481, 9.762, 6.969], [10.662, 10.18, 10.583], [7.021, 2.97, 5.23], [9.744, 5.146, 9.926], [1.344, 2.54, 7.337], [2.143, 4.738, 3.443], [6.521, 10.855, 2.803], [9.66, 3.492, 2.731], [4.56, 6.203, 3.709], [10.042, 5.484, 4.402], [6.25, 4.711, 7.102], [1.385, 7.679, 10.974], [0.632, 0.404, 4.152], [7.494, 1.248, 7.082], [9.175, 1.129, 2.8], [6.097, 6.843, 1.527], [0.559, 3.08, 4.721], [2.253, 8.127, 7.923]], "Si": [[9.058, 3.694, 10.055], [7.654, 9.984, 9.819], [5.778, 6.278, 10.93], [1.752, 5.511, 2.051], [9.888, 5.095, 2.865], [2.372, 10.906, 9.376]], "Ta": [[2.272, 0.047, 4.882], [3.316, 8.311, 6.308], [4.884, 10.214, 3.491], [3.26, 2.608, 7.736], [3.567, 3.738, 10.75], [9.695, 5.939, 6.22], [9.091, 6.96, 9.564], [0.236, 9.04, 0.815], [8.894, 0.262, 6.25], [0.381, 8.804, 7.47], [5.715, 2.31, 4.239], [7.563, 8.772, 4.832], [3.381, 5.227, 4.747], [4.724, 5.504, 8.021], [10.829, 3.045, 6.438], [8.304, 10.525, 2.071], [10.52, 0.781, 9.398], [5.739, 0.114, 7.311]], "Ti": [[2.193, 0.925, 1.334], [10.738, 1.941, 3.522], [4.314, 7.302, 2.111], [8.141, 2.488, 1.772], [7.345, 3.319, 7.172], [8.03, 7.292, 1.453], [2.838, 7.652, 9.947]]}}, "structure_relaxed_by_dft": {"cubic_cell_side_angstrom": 10.976, "positions_angstrom": {"O": [[1.014, 10.597, 8.453], [3.62, 2.149, 0.723], [7.49, 6.407, 10.733], [9.876, 9.881, 7.009], [7.613, 9.535, 0.444], [8.007, 8.522, 9.14], [2.385, 3.126, 9.368], [0.985, 1.929, 2.037], [10.818, 7.447, 6.256], [1.673, 10.101, 1.516], [8.753, 0.079, 9.386], [4.403, 9.114, 1.988], [8.677, 10.266, 4.51], [4.319, 3.539, 4.375], [6.419, 2.55, 2.571], [3.137, 5.925, 9.105], [1.627, 0.823, 10.455], [3.397, 4.372, 6.639], [3.071, 9.507, 9.874], [10.029, 9.553, 2.204], [10.657, 7.904, 8.945], [2.427, 6.852, 5.276], [3.393, 0.538, 3.164], [9.607, 7.617, 0.468], [8.173, 7.135, 5.408], [10.197, 2.458, 10.133], [3.351, 9.381, 4.528], [2.433, 6.997, 2.169], [3.517, 0.765, 8.511], [5.139, 2.0, 7.124], [5.385, 0.49, 5.023], [4.559, 6.897, 6.663], [9.609, 1.697, 5.23], [1.631, 9.648, 6.086], [10.029, 1.412, 7.596], [2.893, 1.378, 5.917], [8.02, 3.343, 8.832], [7.153, 9.91, 6.432], [0.122, 5.598, 1.953], [5.168, 4.766, 0.207], [8.935, 3.985, 6.443], [4.209, 7.167, 0.131], [8.195, 3.632, 0.436], [2.348, 4.736, 0.784], [7.821, 8.52, 2.877], [6.267, 10.565, 9.06], [4.596, 3.697, 8.884], [5.668, 8.667, 4.458], [8.501, 5.839, 2.344], [0.195, 4.853, 6.806], [8.713, 6.299, 7.812], [5.683, 6.497, 9.22], [7.928, 0.947, 0.822], [4.466, 9.694, 6.928], [10.652, 10.186, 10.633], [7.014, 2.934, 5.204], [9.752, 5.121, 9.921], [1.313, 2.454, 7.359], [2.11, 4.763, 3.433], [6.536, 10.779, 2.833], [9.618, 3.479, 2.74], [4.519, 6.204, 3.649], [10.059, 5.501, 4.368], [6.238, 4.71, 7.065], [1.363, 7.627, 10.909], [0.609, 0.368, 4.108], [7.433, 1.235, 7.103], [9.181, 1.113, 2.771], [6.059, 6.893, 1.49], [0.599, 3.056, 4.72], [2.25, 8.058, 7.876]], "Si": [[9.047, 3.673, 10.039], [7.61, 9.932, 9.801], [5.76, 6.276, 10.881], [1.727, 5.536, 2.036], [9.839, 5.09, 2.843], [2.419, 10.863, 9.33]], "Ta": [[2.251, 0.063, 4.846], [3.298, 8.278, 6.244], [4.871, 10.168, 3.464], [3.24, 2.618, 7.675], [3.576, 3.741, 10.71], [9.652, 5.91, 6.188], [9.07, 6.929, 9.548], [0.279, 8.999, 0.871], [8.836, 0.269, 6.236], [0.386, 8.769, 7.442], [5.653, 2.289, 4.263], [7.504, 8.724, 4.84], [3.356, 5.248, 4.73], [4.707, 5.491, 7.988], [10.784, 3.021, 6.426], [8.311, 10.465, 2.095], [10.501, 0.762, 9.38], [5.67, 0.139, 7.31]], "Ti": [[2.238, 0.941, 1.341], [10.722, 1.951, 3.501], [4.258, 7.325, 2.084], [8.082, 2.472, 1.789], [7.304, 3.301, 7.138], [7.994, 7.279, 1.448], [2.805, 7.61, 9.885]]}}, "run_times": ["melt and quench on the learned potential PET-MAD-S 1.6 (with VASP's single points, to correct its pressure), 6 runs (102 atoms): 8,536 to 13,306 s each on 4 vCPUs (AMD EPYC).", "r²SCAN+rVV10 relaxation in VASP, 6 runs (102 atoms): 711 to 3,764 s each on 16 vCPUs (AMD EPYC, Intel Xeon).", "r²SCAN response to a field in VASP, 4 runs (102 atoms): 1,377 to 5,013 s each on 16 vCPUs (AMD EPYC, Intel Xeon).", "r²SCAN response to a field in VASP (again, by damped steps, as the Born charges had missed their sum rule), 2 runs (102 atoms): 2,570 to 6,568 s each on 16 vCPUs (AMD EPYC, Intel Xeon).", "r²SCAN+rVV10 force constants in VASP, 4 runs (102 atoms): 1,133 to 1,552 s each on 16 vCPUs (AMD EPYC).", "r²SCAN+rVV10 elastic constants in VASP, 5 runs (102 atoms): 1,120 to 2,089 s each on 16 vCPUs (AMD EPYC, Intel Xeon).", "HSE06 levels in VASP, 4 runs (102 atoms): 222 to 455 s each on 16 vCPUs (AMD EPYC, Intel Xeon).", "r²SCAN optical spectrum in VASP, 4 runs (102 atoms): 558 to 1,850 s each on 16 vCPUs (AMD EPYC, Intel Xeon).", "r²SCAN+rVV10 elastic constants in VASP, with no result: 1,523 s on 16 vCPUs (AMD EPYC)."]}